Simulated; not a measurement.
{"formula": "LiAg3Ir2O6", "space_group": "C2/m", "property": "lattice thermal conductivity", "of": {"temperature_K": 600}, "method": {"name": "the phonons' Boltzmann equation with three-phonon, four-phonon and isotope scattering but none by electrons or spins, and wave-like tunnelling between branches, on forces from r²SCAN", "program": "The DFT code, phono3py 4.13 and FourPhonon 1.3, with our own scripts for the force constants", "known_error": "In our tests near 300 K, some in PBEsol, crystals that were too anharmonic for this method or had imaginary modes came out at 0.3 to 4 times the measured value."}, "notes": ["An element's sites are numbered in the order in which the structure lists them.", "The supercells' electrons are smeared by 0.2 eV, which weakens any anomaly that comes from the Fermi surface.", "Wavevectors q are in the reciprocal axes of the conventional cell.", "The values leave out spin–orbit coupling.", "The remaining notes are on the crystal's structure and ground state.", "Without a U, r²SCAN can turn an insulating oxide or halide with moments into a metal.", "The magnetic orders were compared without spin–orbit coupling, which is strong on Ir, and can change which is lowest.", "r²SCAN can give a metal moments that are too large, or that the real one lacks, and can choose the wrong order."], "caution": "Some of these results are doubtful; see the notes after them.", "structure": {"cell": {"a": 5.301, "b": 9.117, "c": 6.527, "beta": 105.65}, "sites": [["Li", "2a", 0, 0, 0], ["Ag", "2d", 0, 0.5, 0.5], ["Ag", "4h", 0, 0.171, 0.5], ["Ir", "4g", 0, 0.3331, 0], ["O", "4i", 0.4079, 0, 0.1655], ["O", "8j", 0.1228, 0.1769, 0.835]], "relaxed_in": "r²SCAN", "starting_structure": "a measured one from the Crystallography Open Database"}, "values": {"conductivity_W_per_m_K": null}, "ground_state": {"method": "r²SCAN", "program": "dft", "energy_above_hull_meV_per_atom": 24, "magnetic_order": "ferromagnetic"}, "notes_on_the_results": {"notes": ["The conductivity isn't settled, since at 600 K the calculated widths of its phonons are on average 10.9% of their frequencies, and we trust this perturbation theory only up to 8%. Without four-phonon scattering, whose calculated rates are unsure once they are so high, the mean width would be 5.2%. The fitted force constants give no imaginary phonon.", "The solution itself came to 2.03 W/(m K), as a mean over directions. That and the figures below may be far off, and count as no values. In our tests, crystals that were too anharmonic mostly came out at 0.4 to 0.9 times their measured conductivities, but CuI at 4 times. The force constants were fitted to the forces in 118 randomly displaced supercells, without the long-range forces of Born charges, which need a gap.", "By direction, the solution came to 1.74 W/(m K) along a, 1.47 along b and 2.80 along c, and its principal values are 1.47, 1.74 and 2.87. The lowest lies along b.", "The forces are those of the ferromagnetic state that was calculated, at 0 K. Heat that the spins carry is left out, and so is their scattering of phonons. That scattering would lower the lattice's part, above all where the spins are disordered. In r²SCAN the crystal has no gap, or one of under 0.1 eV. Heat that electrons carry, which is most of a good metal's, is left out, and so is their scattering of phonons. In our test, InAs, InSb and black phosphorus, whose calculated gaps are under 0.1 eV, came within 13% of their measured conductivities. Cu, TiC and θ-TaN came within 15% of the lattice's part in published calculations that have that scattering, but W was 4 times as high. Al was about 2 to 3.5 times as high as published even without it. TiN, HfN, TaC and NbC, which were checked for their high values, were 4 to 9 times as high as published lattice parts.", "The heat capacity is 3.08 MJ/(m³ K). In displacements as large as classical thermal motion's, the cubic forces are 24% of the harmonic ones. The strongest bonds set that figure, which says little of a loosely held atom. Over all the modes, most of which carry little heat, the phonons' widths are on average 10.9% of their frequencies, and would be 5.2% without four-phonon scattering. Four-phonon collisions make 21% of the scattering of those that carry the heat.", "Half of the heat is carried by phonons below 53 cm⁻¹, and nine tenths below 177, in a spectrum that reaches 614 and whose widest gap runs from 380 to 476. Half is carried by free paths of over 7.5 nm, in modes that hold 1.6% of the heat capacity. Half is carried by phonons that are faster than 2.1 km/s, and half by those that live longer than 3.3 ps. These medians follow whichever modes still carry the heat, so more scattering can raise them.", "By frequency, in steps of 100 cm⁻¹ from zero, the shares of the heat are 74, 18, 1, 0, 0 and 6%. By branch, counted from the lowest at each wavevector, the first 6 carry 22, 25, 19, 3, 2 and 2%, and the other 30 together 27%.", "These are the 8 modes with the largest shares of the heat on this mesh of 810 wavevectors, each with its number of equivalent wavevectors, its frequency, speed and lifetime, and their joint share: branch 3 at q = (0, 0, 1/9), ×2, 34 cm⁻¹, 5.8 km/s, 15 ps, 3.0%; branch 1 at q = (1/9, 0, 0), ×2, 13 cm⁻¹, 3.2 km/s, 28 ps, 2.2%; branch 2 at q = (1/9, 1/5, −1/9), ×4, 23 cm⁻¹, 3.1 km/s, 17 ps, 2.1%; branch 3 at q = (0, 1/5, 1/9), ×4, 39 cm⁻¹, 4.8 km/s, 5.7 ps, 1.8%; branch 2 at q = (1/9, 0, −1/9), ×2, 20 cm⁻¹, 2.9 km/s, 22 ps, 1.4%; branch 1 at q = (1/9, 1/5, 0), ×4, 16 cm⁻¹, 2.6 km/s, 13 ps, 1.2%; branch 3 at q = (1/9, 1/5, −2/9), ×4, 62 cm⁻¹, 4.8 km/s, 4.2 ps, 1.0%; branch 3 at q = (1/9, 1/5, 1/9), ×4, 53 cm⁻¹, 4.5 km/s, 4.5 ps, 1.0%. The modes nearest Γ also stand for the longer waves that the mesh misses, so their shares, and those of the lowest frequencies, depend on the mesh. The four-phonon rates are sampled at random, so the lifetime and share of a mode that is scattered mostly that way can be far off.", "It would be 32% higher without four-phonon scattering, the same with one isotope of each element, and the same by relaxation times, which treat every collision as resisting the flow. Tunnelling between modes gives 20% of it, or 0.40 W/(m K), which is left out of the shares of the heat above. Our own correction for the longest sound waves, which phono3py's mesh samples poorly, gives 7% of the conductivity. In grains of 100 nm, whose walls scatter every phonon, it is 1.81 W/(m K), or 89% as much. That includes 0.40 W/(m K) of tunnelling, which was calculated again with the walls' scattering added to the modes' widths. Of the heat in those grains, tunnelling aside, half is carried below 59 cm⁻¹ and nine tenths below 185, and the lowest three branches carry 62%. With tunnelling, the conductivity within such a grain is 1.59 W/(m K) along a, 1.37 along b and 2.42 along c. Tunnelling isn't calculated again for the mean values without four-phonon scattering and with one isotope of each element, but is held at 0.40 W/(m K).", "By the fitted force constants, the lowest optical mode at Γ is 74 cm⁻¹, moving the atoms mostly along a, with 67% of its kinetic energy on Ag (57% on Ag1 and 11% on Ag2) and 27% on Ir; and the lowest mode of the waves that double the cell, at q = (0, 0, 1/2), is 25 cm⁻¹, moving the atoms mostly along b, with 79% of its kinetic energy on Ir and 19% on O (13% on O2). Under 40 cm⁻¹ the fit can be off by tens of cm⁻¹, and can hide a weak instability. A mode can be low because its atoms are heavy, so these shares needn't show which atom is held most loosely.", "At 600 K its phonons are strongly damped. Heat then also shifts their frequencies, which is left out, and can change the value by a third or more.", "A separate calculation of its harmonic spectrum, by frozen waves, found no imaginary mode at its own wavevectors."]}, "run_times": {"this_property": ["Drawing of randomly displaced supercells: 2 s on 4 vCPUs (AMD EPYC).", "r²SCAN single point, 122 runs (spin-polarised): from 28 s (36 atoms, 36 k-points) to 3.4 min (60 atoms, 36 k-points) on 16 vCPUs, summing to 2.1 h.", "phono3py and FourPhonon, phonon Boltzmann transport with three-phonon scattering and randomly sampled four-phonon processes, after a fit of force constants to given forces (12 atoms, 810 three-phonon q-points): 6.4 min on 16 vCPUs (AMD EPYC).", "Together these used 35 vCPU-hours."]}}